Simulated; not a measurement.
{"formula": "Ba3Ga2Al3", "space_group": "P6_3/mmc", "property": "plasma frequency and Fermi velocity", "method": {"name": "r²SCAN", "program": "The DFT code and BoltzTraP2 26.3.1", "known_error": "In our tests on 28 metals, its plasma frequencies missed the measured ones by 13% in the median and were mostly too high, most of all in the magnets Fe and FeSn, at 1.7 and 2.6 times the measured."}, "notes": ["BoltzTraP2 interpolated the bands from 672 irreducible k-points. The sums over the Fermi surface are at 300 K, without spin–orbit coupling. The plasma frequency is Drude's, unscreened. All electrons are taken to have one mean free path λ, which isn't calculated. Correlations that make electrons heavier are left out."], "structure": {"cell": {"a": 5.917, "c": 14.867}, "sites": [["Ba", "2a", 0, 0, 0], ["Ba", "4f", "1/3", "2/3", 0.1228], ["Ga", "4f", "1/3", "2/3", 0.6133], ["Al", "6h", 0.8388, 0.6776, 0.25]], "relaxed_in": "r²SCAN", "starting_structure": "a calculated one from the Materials Project"}, "values": {"plasma_frequency_eV": 2.61, "rms_fermi_velocity_1e5_m_per_s": 3.93, "resistivity_times_mean_free_path_1e-16_ohm_m2": 31.3, "lowest_plasma_frequency_eV": 2.37, "highest_plasma_frequency_eV": 2.72, "resistivity_times_mean_free_path_along_best_axis_1e-16_ohm_m2": 30.6, "resistivity_times_mean_free_path_along_worst_axis_1e-16_ohm_m2": 31.7}, "ground_state": {"method": "r²SCAN", "program": "dft", "energy_above_hull_meV_per_atom": 0, "magnetic_order": "none"}, "notes_on_the_results": {"notes": ["The plasma frequency is 2.72 eV in the ab plane and 2.37 along c, with a root mean square of 2.61.", "The resistivity times λ is 31.7 × 10⁻¹⁶ Ω m² in the ab plane and 30.6 along c, with a harmonic mean of 31.3."]}, "run_times": {"this_property": ["r²SCAN single point with band energies, 9 runs (16 atoms, 147 k-points): from 6 s (bands at 48 k-points) to 89 s (bands at 672 k-points) on 16 vCPUs (AMD EPYC), summing to 4.2 min.", "BoltzTraP2, band interpolation and Boltzmann transport, 5 runs (16 atoms, 8 bands): from 3 s (30 irreducible k-points) to 7 s (672 irreducible k-points) on 4 vCPUs (Intel Xeon), summing to 20 s.", "Together these used 69 vCPU-minutes."]}}